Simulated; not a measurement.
{"formula": "KN2SO2F5", "space_group": "P2_1/m", "property": "refractive index and optical absorption", "method": {"name": "r²SCAN+rVV10 by independent particles, moved to HSE06's gap, without excitons, local fields, phonons or spin–orbit coupling", "program": "dft", "known_error": "In our tests on 54 crystals with direct gaps over 1.2 eV, it missed the refractive index measured below the gap by 3% on average, while Abbe numbers were about a quarter too high, and absorption near the edge was often only half the measured."}, "notes": ["Local fields would lower the index and the absorption most for light polarised perpendicular to its layers. In our tests on four layered semiconductors, that index less the one within the layers was 0.2 to 0.6 too high, so a large birefringence may be half the real one, and a small one many times too small or of the wrong sign.", "Coordinates of k are in the reciprocal axes of the conventional cell.", "The remaining notes are on the crystal's structure and ground state.", "The gap in r²SCAN+rVV10 is typically 20 to 30% too narrow, by our tests."], "values": {"refractive_index_at_long_wavelengths": 1.57, "electronic_permittivity": 2.47, "refractive_index_at_589_nm": 1.59, "refractive_index_at_589_nm_by_polarisation": {"along b": 1.45, "at 11° from a": 1.62, "at 22° from c": 1.69}, "birefringence_at_long_wavelengths": 0.217, "birefringence_at_589_nm": 0.241, "abbe_number": 41, "onset_of_direct_absorption_at_1_per_μm_eV": 5.54, "onset_above_band_gap_eV": 0.05, "onset_of_direct_absorption_at_10_per_μm_eV": 5.83, "direct_absorption_at_589_nm_per_μm": 0, "efficiency_of_an_ideal_solar_cell_0.5_μm_thick_by_direct_absorption_percent": 0.0}, "structure": {"cell": {"a": 5.091, "b": 5.287, "c": 10.544, "beta": 101.68}, "sites": [["K", "2e", 0.0386, 0.25, 0.1545], ["N", "2e", 0.297, 0.25, 0.8305], ["N", "2e", 0.515, 0.25, 0.9227], ["S", "2e", 0.3283, 0.25, 0.6729], ["O", "2e", 0.4705, 0.25, 0.0352], ["O", "2e", 0.7504, 0.25, 0.9053], ["F", "2e", 0.3313, 0.25, 0.5224], ["F", "4f", 0.0993, 0.0368, 0.643], ["F", "4f", 0.4471, 0.5318, 0.3118]], "relaxed_in": "r²SCAN+rVV10", "starting_structure": "a measured one from the Crystallography Open Database"}, "ground_state": {"method": "r²SCAN+rVV10", "program": "dft", "energy_above_hull_meV_per_atom": 296, "magnetic_order": "none"}, "notes_on_the_results": {"notes": ["Every transition is moved up by 1.30 eV, which makes the least direct gap 5.54 eV, as in HSE06. The band gap in HSE06 is 5.49 eV, and without phonons nothing is absorbed between the two.", "The transition across r²SCAN+rVV10's least direct gap, at a point near k = (0, 0.34, 0), is weak: its Kane energy 2|p|²/m is 0.20 eV, as a mean over polarisations. No transition at that point up to 3.0 eV higher has a mean Kane energy of 1 eV.", "Some polarisation reaches 1 per μm at 5.54 eV, and at 5.94 eV all of them do, a spread of 0.41 eV. The first polarisation lies at 42° from a and the last along b, 90° apart.", "Up to 13 eV, the mean ε₂, smoothed, has 5 peaks, of which the lowest in energy and the most prominent are 3.1 at 6.0 eV, 2.4 at 6.7 eV, 1.1 at 11.2 eV and 1.6 at 12.5 eV.", "The onsets share the error of HSE06's gap. In our tests on crystals other than halides to which it gave 4 to 6 eV, HSE06 missed 14 measured band gaps by 0.4 eV on average, nearly always too narrow, and 28 edges of absorption by as much, either way."]}, "run_times": {"this_property": ["HSE06 single point with band energies (22 atoms, 24 k-points, bands at 7 k-points): 27 s on 16 vCPUs (AMD EPYC).", "r²SCAN+rVV10 single point with independent-particle optics, 2 runs (22 atoms, 72 k-points): 17 s (1 k-point for the optics, 37 empty bands) and 3.7 min (62 empty bands) on 16 vCPUs (AMD EPYC).", "Together these used 70 vCPU-minutes."]}}